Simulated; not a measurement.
{"series": "Core levels after adsorption of pyridine on monoclinic HfO₂(-111)", "what_changes": "how the surface is ended", "about": "These values are gathered from the members' own records, and the series may have further members that aren't given here. A pair of members is compared in the methods that have both. The methods disagree on it if two put it in opposite orders, each by more than any stated margin, and it's otherwise too close to tell if one is within that margin. Signs are counted likewise. A percentage is null where the mean size is within the margin. Agreement between methods doesn't show that they're right.", "quantities": [{"quantity": "N 1s binding energy from the clean face's vacuum level, in eV", "methods_and_checks": ["Plane-wave PAW DFT in VASP 6.6.1, as the difference of total energies with and without a core hole, corrected on a surface for the hole's periodic images. Each functional takes the same structure, which r²SCAN+rVV10 in our DFT code relaxed, mostly from a learned potential's proposal. Each element's binding energies are tied to one measured line, so the functionals' agreement on their size shows little, and it's their changes between members that test them. The runs have a frozen core, and on our test molecules r²SCAN's 2p shifts of Al, Si, P and S were on average 6 to 7% larger than all-electron PySCF's, by up to 0.6 eV, and some metals' were off by as large a share or more. A small shift whose initial- and final-state parts nearly cancel can be off by a larger one. A member with unlike atoms of an element gives the sort that its note names. Unless the quantity names an element, that atom can be of another element from one member to the next, as the one that binds comes first. Outside metals each face has its own zero, its vacuum level, so a change of binding energy between faces includes that of their potentials, and spectra wouldn't show it as it stands. Members can differ in their site and coverage, and their own records have the known errors."], "members": [{"member": "bare monoclinic HfO₂(-111)", "note": "1s of N in pyridine, bonded to 2 C, and to Hf of the surface; its sort is unchecked against measurements", "r²SCAN": 405.3, "HSE06": 405.41, "PBEsol": 405.35}, {"member": "fluorinated monoclinic HfO₂(-111), with 18.3 F per nm²", "note": "1s of N in pyridine, bonded to 2 C, and to Hf of the surface; its sort is unchecked against measurements", "r²SCAN": 406.04, "HSE06": 406.13, "PBEsol": 406.08}, {"member": "hydroxylated monoclinic HfO₂(-111), with 2.3 terminal OH and 2.3 bridging OH per nm²", "note": "1s of N in pyridine, bonded to 2 C, and to Hf of the surface; its sort is unchecked against measurements", "r²SCAN": 405.13, "HSE06": 405.22, "PBEsol": 405.18}, {"member": "hydroxylated monoclinic HfO₂(-111), with 2.3 terminal OH, 2.3 bridging OH and 2.3 H₂O per nm²", "note": "1s of N in pyridine, bonded to 2 C, and to Hf of the surface; its sort is unchecked against measurements", "r²SCAN": 404.91, "HSE06": 404.98, "PBEsol": 404.96}], "agreement": {"margin": 0.1, "all methods": {"on_each_member's_sign": {"agree": 4, "disagree": 0}, "on_each_pair's_order": {"agree": 6, "disagree": 0}}, "HSE06 against r²SCAN": {"on_each_member's_sign": {"agree": 4, "disagree": 0}, "on_each_pair's_order": {"agree": 6, "disagree": 0}, "mean_difference": 0.09, "mean_absolute_difference_as_percent_of_the_mean_size": 0.0, "mean_absolute_difference_in_changes_between_members_as_percent_of_their_mean_size": 3.4}, "PBEsol against r²SCAN": {"on_each_member's_sign": {"agree": 4, "disagree": 0}, "on_each_pair's_order": {"agree": 6, "disagree": 0}, "mean_difference": 0.0475, "mean_absolute_difference_as_percent_of_the_mean_size": 0.0, "mean_absolute_difference_in_changes_between_members_as_percent_of_their_mean_size": 0.8}}}, {"quantity": "shift from free pyridine's N bonded to 2 C, in eV", "methods_and_checks": ["Plane-wave PAW DFT in VASP 6.6.1, as the difference of total energies with and without a core hole, corrected on a surface for the hole's periodic images. Each functional takes the same structure, which r²SCAN+rVV10 in our DFT code relaxed, mostly from a learned potential's proposal. Each element's binding energies are tied to one measured line, so the functionals' agreement on their size shows little, and it's their changes between members that test them. The runs have a frozen core, and on our test molecules r²SCAN's 2p shifts of Al, Si, P and S were on average 6 to 7% larger than all-electron PySCF's, by up to 0.6 eV, and some metals' were off by as large a share or more. A small shift whose initial- and final-state parts nearly cancel can be off by a larger one. A member with unlike atoms of an element gives the sort that its note names. Unless the quantity names an element, that atom can be of another element from one member to the next, as the one that binds comes first. Outside metals each face has its own zero, its vacuum level, so a change of binding energy between faces includes that of their potentials, and spectra wouldn't show it as it stands. Members can differ in their site and coverage, and their own records have the known errors."], "members": [{"member": "bare monoclinic HfO₂(-111)", "note": "1s of N in pyridine, bonded to 2 C, and to Hf of the surface; counted from free pyridine's N bonded to 2 C; its sort is unchecked against measurements", "r²SCAN": 0.72, "HSE06": 0.79, "PBEsol": 0.67}, {"member": "fluorinated monoclinic HfO₂(-111), with 18.3 F per nm²", "note": "1s of N in pyridine, bonded to 2 C, and to Hf of the surface; counted from free pyridine's N bonded to 2 C; its sort is unchecked against measurements", "r²SCAN": 1.46, "HSE06": 1.52, "PBEsol": 1.4}, {"member": "hydroxylated monoclinic HfO₂(-111), with 2.3 terminal OH and 2.3 bridging OH per nm²", "note": "1s of N in pyridine, bonded to 2 C, and to Hf of the surface; counted from free pyridine's N bonded to 2 C; its sort is unchecked against measurements", "r²SCAN": 0.55, "HSE06": 0.6, "PBEsol": 0.5}, {"member": "hydroxylated monoclinic HfO₂(-111), with 2.3 terminal OH, 2.3 bridging OH and 2.3 H₂O per nm²", "note": "1s of N in pyridine, bonded to 2 C, and to Hf of the surface; counted from free pyridine's N bonded to 2 C; its sort is unchecked against measurements", "r²SCAN": 0.33, "HSE06": 0.37, "PBEsol": 0.27}], "agreement": {"margin": 0.1, "all methods": {"on_each_member's_sign": {"agree": 4, "disagree": 0}, "on_each_pair's_order": {"agree": 6, "disagree": 0}}, "HSE06 against r²SCAN": {"on_each_member's_sign": {"agree": 4, "disagree": 0}, "on_each_pair's_order": {"agree": 6, "disagree": 0}, "mean_difference": 0.055, "mean_absolute_difference_as_percent_of_the_mean_size": 7.2, "mean_absolute_difference_in_changes_between_members_as_percent_of_their_mean_size": 2.8}, "PBEsol against r²SCAN": {"on_each_member's_sign": {"agree": 4, "disagree": 0}, "on_each_pair's_order": {"agree": 6, "disagree": 0}, "mean_difference": -0.055, "mean_absolute_difference_as_percent_of_the_mean_size": 7.2, "mean_absolute_difference_in_changes_between_members_as_percent_of_their_mean_size": 1.1}}}, {"quantity": "C 1s binding energy from the clean face's vacuum level, in eV", "methods_and_checks": ["Plane-wave PAW DFT in VASP 6.6.1, as the difference of total energies with and without a core hole, corrected on a surface for the hole's periodic images. Each functional takes the same structure, which r²SCAN+rVV10 in our DFT code relaxed, mostly from a learned potential's proposal. Each element's binding energies are tied to one measured line, so the functionals' agreement on their size shows little, and it's their changes between members that test them. The runs have a frozen core, and on our test molecules r²SCAN's 2p shifts of Al, Si, P and S were on average 6 to 7% larger than all-electron PySCF's, by up to 0.6 eV, and some metals' were off by as large a share or more. A small shift whose initial- and final-state parts nearly cancel can be off by a larger one. A member with unlike atoms of an element gives the sort that its note names. Unless the quantity names an element, that atom can be of another element from one member to the next, as the one that binds comes first. Outside metals each face has its own zero, its vacuum level, so a change of binding energy between faces includes that of their potentials, and spectra wouldn't show it as it stands. Members can differ in their site and coverage, and their own records have the known errors."], "members": [{"member": "bare monoclinic HfO₂(-111)", "note": "1s of C in pyridine, bonded to H, N and C; its sort is unchecked against measurements", "r²SCAN": 291.43, "HSE06": 291.55, "PBEsol": 291.4}, {"member": "fluorinated monoclinic HfO₂(-111), with 18.3 F per nm²", "note": "1s of C in pyridine, bonded to H, N and C; its sort is unchecked against measurements", "r²SCAN": 292.16, "HSE06": 292.26, "PBEsol": 292.14}, {"member": "hydroxylated monoclinic HfO₂(-111), with 2.3 terminal OH and 2.3 bridging OH per nm²", "note": "1s of C in pyridine, bonded to H, N and C; its sort is unchecked against measurements", "r²SCAN": 291.36, "HSE06": 291.46, "PBEsol": 291.35}, {"member": "hydroxylated monoclinic HfO₂(-111), with 2.3 terminal OH, 2.3 bridging OH and 2.3 H₂O per nm²", "note": "1s of C in pyridine, bonded to H, N and C; its sort is unchecked against measurements", "r²SCAN": 291.06, "HSE06": 291.17, "PBEsol": 291.03}], "agreement": {"margin": 0.1, "all methods": {"on_each_member's_sign": {"agree": 4, "disagree": 0}, "on_each_pair's_order": {"agree": 5, "disagree": 0, "too_close_to_tell": 1}}, "HSE06 against r²SCAN": {"on_each_member's_sign": {"agree": 4, "disagree": 0}, "on_each_pair's_order": {"agree": 5, "disagree": 0, "too_close_to_tell": 1}, "mean_difference": 0.107, "mean_absolute_difference_as_percent_of_the_mean_size": 0.0, "mean_absolute_difference_in_changes_between_members_as_percent_of_their_mean_size": 2.1}, "PBEsol against r²SCAN": {"on_each_member's_sign": {"agree": 4, "disagree": 0}, "on_each_pair's_order": {"agree": 5, "disagree": 0, "too_close_to_tell": 1}, "mean_difference": -0.0225, "mean_absolute_difference_as_percent_of_the_mean_size": 0.0, "mean_absolute_difference_in_changes_between_members_as_percent_of_their_mean_size": 2.1}}}, {"quantity": "shift from free pyridine's C bonded to H, N and C, in eV", "methods_and_checks": ["Plane-wave PAW DFT in VASP 6.6.1, as the difference of total energies with and without a core hole, corrected on a surface for the hole's periodic images. Each functional takes the same structure, which r²SCAN+rVV10 in our DFT code relaxed, mostly from a learned potential's proposal. Each element's binding energies are tied to one measured line, so the functionals' agreement on their size shows little, and it's their changes between members that test them. The runs have a frozen core, and on our test molecules r²SCAN's 2p shifts of Al, Si, P and S were on average 6 to 7% larger than all-electron PySCF's, by up to 0.6 eV, and some metals' were off by as large a share or more. A small shift whose initial- and final-state parts nearly cancel can be off by a larger one. A member with unlike atoms of an element gives the sort that its note names. Unless the quantity names an element, that atom can be of another element from one member to the next, as the one that binds comes first. Outside metals each face has its own zero, its vacuum level, so a change of binding energy between faces includes that of their potentials, and spectra wouldn't show it as it stands. Members can differ in their site and coverage, and their own records have the known errors."], "members": [{"member": "bare monoclinic HfO₂(-111)", "note": "1s of C in pyridine, bonded to H, N and C; counted from free pyridine's C bonded to H, N and C; its sort is unchecked against measurements", "r²SCAN": 0.09, "HSE06": 0.15, "PBEsol": 0.01}, {"member": "fluorinated monoclinic HfO₂(-111), with 18.3 F per nm²", "note": "1s of C in pyridine, bonded to H, N and C; counted from free pyridine's C bonded to H, N and C; its sort is unchecked against measurements", "r²SCAN": 0.83, "HSE06": 0.86, "PBEsol": 0.74}, {"member": "hydroxylated monoclinic HfO₂(-111), with 2.3 terminal OH and 2.3 bridging OH per nm²", "note": "1s of C in pyridine, bonded to H, N and C; counted from free pyridine's C bonded to H, N and C; its sort is unchecked against measurements", "r²SCAN": 0.02, "HSE06": 0.06, "PBEsol": -0.04}, {"member": "hydroxylated monoclinic HfO₂(-111), with 2.3 terminal OH, 2.3 bridging OH and 2.3 H₂O per nm²", "note": "1s of C in pyridine, bonded to H, N and C; counted from free pyridine's C bonded to H, N and C; its sort is unchecked against measurements", "r²SCAN": -0.28, "HSE06": -0.23, "PBEsol": -0.37}], "agreement": {"margin": 0.1, "all methods": {"on_each_member's_sign": {"agree": 2, "disagree": 0, "too_close_to_tell": 2}, "on_each_pair's_order": {"agree": 5, "disagree": 0, "too_close_to_tell": 1}}, "HSE06 against r²SCAN": {"on_each_member's_sign": {"agree": 2, "disagree": 0, "too_close_to_tell": 2}, "on_each_pair's_order": {"agree": 5, "disagree": 0, "too_close_to_tell": 1}, "mean_difference": 0.045, "mean_absolute_difference_as_percent_of_the_mean_size": 14.8, "mean_absolute_difference_in_changes_between_members_as_percent_of_their_mean_size": 2.9}, "PBEsol against r²SCAN": {"on_each_member's_sign": {"agree": 2, "disagree": 0, "too_close_to_tell": 2}, "on_each_pair's_order": {"agree": 5, "disagree": 0, "too_close_to_tell": 1}, "mean_difference": -0.08, "mean_absolute_difference_as_percent_of_the_mean_size": 26.2, "mean_absolute_difference_in_changes_between_members_as_percent_of_their_mean_size": 2.9}}}, {"quantity": "shift from free pyridine's C bonded to H and 2 C, in eV", "methods_and_checks": ["Plane-wave PAW DFT in VASP 6.6.1, as the difference of total energies with and without a core hole, corrected on a surface for the hole's periodic images. Each functional takes the same structure, which r²SCAN+rVV10 in our DFT code relaxed, mostly from a learned potential's proposal. Each element's binding energies are tied to one measured line, so the functionals' agreement on their size shows little, and it's their changes between members that test them. The runs have a frozen core, and on our test molecules r²SCAN's 2p shifts of Al, Si, P and S were on average 6 to 7% larger than all-electron PySCF's, by up to 0.6 eV, and some metals' were off by as large a share or more. A small shift whose initial- and final-state parts nearly cancel can be off by a larger one. A member with unlike atoms of an element gives the sort that its note names. Unless the quantity names an element, that atom can be of another element from one member to the next, as the one that binds comes first. Outside metals each face has its own zero, its vacuum level, so a change of binding energy between faces includes that of their potentials, and spectra wouldn't show it as it stands. Members can differ in their site and coverage, and their own records have the known errors."], "members": [{"member": "bare monoclinic HfO₂(-111)", "note": "1s of C in pyridine, bonded to H and 2 C; counted from free pyridine's C bonded to H and 2 C (the one at 290.70 eV in r²SCAN, 1.39 and 1.39 Å from its heavy neighbours); its sort is unchecked against measurements. Of its like atoms that share a line, only the one with the hole gives the shift. They differ in the gas, so a step to another member can include a change of atom.", "r²SCAN": 0.2, "HSE06": 0.23, "PBEsol": 0.12}, {"member": "fluorinated monoclinic HfO₂(-111), with 18.3 F per nm²", "note": "1s of C in pyridine, bonded to H and 2 C; counted from free pyridine's C bonded to H and 2 C (the one at 290.70 eV in r²SCAN, 1.39 and 1.39 Å from its heavy neighbours); its sort is unchecked against measurements. Of its like atoms that share a line, only the one with the hole gives the shift. They differ in the gas, so a step to another member can include a change of atom.", "r²SCAN": 0.7, "HSE06": 0.71, "PBEsol": 0.62}, {"member": "hydroxylated monoclinic HfO₂(-111), with 2.3 terminal OH and 2.3 bridging OH per nm²", "note": "1s of C in pyridine, bonded to H and 2 C; counted from free pyridine's C bonded to H and 2 C (the one at 290.70 eV in r²SCAN, 1.39 and 1.39 Å from its heavy neighbours); its sort is unchecked against measurements. Of its like atoms that share a line, only the one with the hole gives the shift. They differ in the gas, so a step to another member can include a change of atom.", "r²SCAN": 0.08, "HSE06": 0.11, "PBEsol": 0.0}, {"member": "hydroxylated monoclinic HfO₂(-111), with 2.3 terminal OH, 2.3 bridging OH and 2.3 H₂O per nm²", "note": "1s of C in pyridine, bonded to H and 2 C; counted from free pyridine's C bonded to H and 2 C (the one at 290.70 eV in r²SCAN, 1.39 and 1.39 Å from its heavy neighbours); its sort is unchecked against measurements. Of its like atoms that share a line, only the one with the hole gives the shift. They differ in the gas, so a step to another member can include a change of atom.", "r²SCAN": -0.06, "HSE06": -0.02, "PBEsol": -0.14}], "agreement": {"margin": 0.1, "all methods": {"on_each_member's_sign": {"agree": 2, "disagree": 0, "too_close_to_tell": 2}, "on_each_pair's_order": {"agree": 6, "disagree": 0}}, "HSE06 against r²SCAN": {"on_each_member's_sign": {"agree": 2, "disagree": 0, "too_close_to_tell": 2}, "on_each_pair's_order": {"agree": 6, "disagree": 0}, "mean_difference": 0.0275, "mean_absolute_difference_as_percent_of_the_mean_size": 10.6, "mean_absolute_difference_in_changes_between_members_as_percent_of_their_mean_size": 3.7}, "PBEsol against r²SCAN": {"on_each_member's_sign": {"agree": 2, "disagree": 0, "too_close_to_tell": 2}, "on_each_pair's_order": {"agree": 6, "disagree": 0}, "mean_difference": -0.08, "mean_absolute_difference_as_percent_of_the_mean_size": 30.8, "mean_absolute_difference_in_changes_between_members_as_percent_of_their_mean_size": 0.0}}}, {"quantity": "shift from the substrate's own line, of a surface atom that the species has changed, in eV", "methods_and_checks": ["Plane-wave PAW DFT in VASP 6.6.1, as the difference of total energies with and without a core hole, corrected on a surface for the hole's periodic images. Each functional takes the same structure, which r²SCAN+rVV10 in our DFT code relaxed, mostly from a learned potential's proposal. Each element's binding energies are tied to one measured line, so the functionals' agreement on their size shows little, and it's their changes between members that test them. The runs have a frozen core, and on our test molecules r²SCAN's 2p shifts of Al, Si, P and S were on average 6 to 7% larger than all-electron PySCF's, by up to 0.6 eV, and some metals' were off by as large a share or more. A small shift whose initial- and final-state parts nearly cancel can be off by a larger one. A member with unlike atoms of an element gives the sort that its note names. Unless the quantity names an element, that atom can be of another element from one member to the next, as the one that binds comes first. Outside metals each face has its own zero, its vacuum level, so a change of binding energy between faces includes that of their potentials, and spectra wouldn't show it as it stands. Members can differ in their site and coverage, and their own records have the known errors."], "members": [{"member": "bare monoclinic HfO₂(-111)", "note": "4f7/2 of surface Hf bonded to 6 O, and to N of the species; its sort is unchecked against measurements", "r²SCAN": 0.03, "HSE06": 0.05, "PBEsol": 0.02}, {"member": "fluorinated monoclinic HfO₂(-111), with 18.3 F per nm²", "note": "4f7/2 of surface Hf bonded to 3 O and 4 F, and to N of the species; its sort is unchecked against measurements", "r²SCAN": 0.88, "HSE06": 0.91, "PBEsol": 0.84}, {"member": "hydroxylated monoclinic HfO₂(-111), with 2.3 terminal OH and 2.3 bridging OH per nm²", "note": "4f7/2 of surface Hf bonded to 6 O, and to N of the species; its sort is unchecked against measurements", "r²SCAN": 0.2, "HSE06": 0.22, "PBEsol": 0.19}, {"member": "hydroxylated monoclinic HfO₂(-111), with 2.3 terminal OH, 2.3 bridging OH and 2.3 H₂O per nm²", "note": "4f7/2 of surface Hf bonded to 6 O, and to N of the species; its sort is unchecked against measurements", "r²SCAN": 0.22, "HSE06": 0.24, "PBEsol": 0.21}], "agreement": {"margin": 0.1, "all methods": {"on_each_member's_sign": {"agree": 3, "disagree": 0, "too_close_to_tell": 1}, "on_each_pair's_order": {"agree": 5, "disagree": 0, "too_close_to_tell": 1}}, "HSE06 against r²SCAN": {"on_each_member's_sign": {"agree": 3, "disagree": 0, "too_close_to_tell": 1}, "on_each_pair's_order": {"agree": 5, "disagree": 0, "too_close_to_tell": 1}, "mean_difference": 0.0225, "mean_absolute_difference_as_percent_of_the_mean_size": 6.8, "mean_absolute_difference_in_changes_between_members_as_percent_of_their_mean_size": 1.2}, "PBEsol against r²SCAN": {"on_each_member's_sign": {"agree": 3, "disagree": 0, "too_close_to_tell": 1}, "on_each_pair's_order": {"agree": 5, "disagree": 0, "too_close_to_tell": 1}, "mean_difference": -0.0175, "mean_absolute_difference_as_percent_of_the_mean_size": 5.3, "mean_absolute_difference_in_changes_between_members_as_percent_of_their_mean_size": 3.5}}}]}